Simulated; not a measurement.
{"formula": "WMo", "space_group": "Fd-3m", "property": "dilute substitutional solute", "of": {"solute": "Cu"}, "method": {"name": "r²SCAN supercell, relaxed in a fixed cell and corrected for its strain", "program": "dft", "known_error": "In pure non-magnetic metals, plain r²SCAN missed 22 measured heats of solution by 0.13 eV on average and up to 0.5, 32 changes of volume by 0.6 Å³ and up to 3.8, with transition metals' the worst, and 18 bindings with a vacancy by 0.07 eV and up to 0.2, and all three heats at saturation were 0.3 to 0.7 eV too high; no compound was checked."}, "notes": ["One atom of Cu took the place of one of Mo or W in a supercell of 64 atoms that repeats every 10.9 Å, and the atoms were relaxed in the fixed cell. Each of two unlike sites was calculated.", "No site between the atoms was calculated. Each relaxation kept its starting symmetry, so a lower form with less would have been missed. Zero-point motion and the entropy of vibrations are left out.", "The values leave out spin–orbit coupling."], "structure": {"origin_choice": 2, "cell": {"a": 6.32}, "sites": [["W", "8a", 0.125, 0.125, 0.125], ["Mo", "8b", 0.375, 0.375, 0.375]], "relaxed_in": "r²SCAN", "starting_structure": "an ordered model of a disordered alloy, made by putting other elements into a structure from the Materials Project or the Crystallography Open Database and relaxing it with the learned potential PET-OMat"}, "values": {"replaces": "Mo", "heat_of_solution_from_its_element_eV": 1.32, "chemical_potential_of_the_replaced_atom_for_that_heat_from_its_element_eV": 0.0, "heat_of_solution_at_saturation_eV": 1.32, "change_of_volume_Å3_per_solute_atom": -2.9, "strongest_binding_with_a_neighbouring_vacancy_eV": 0.1, "that_vacancy_is_of": "W"}, "ground_state": {"method": "r²SCAN", "program": "dft", "energy_above_hull_meV_per_atom": 7, "magnetic_order": "none"}, "notes_on_the_results": {"notes": ["Its heat of solution on Mo is 1.32 eV, counted from fcc Cu (space group Fm-3m). That is for the growth of the host that favours the solute most, with a chemical potential, counted from the element at 0 K, of 0.00 eV for Mo, in equilibrium with solid W₇Mo from Alexandria. It would be 1.33 eV on W, in the growth that favours each. None of the compounds of Cu that were calculated would form first in that growth, so the heat at saturation is the same. The higher that is, the less dissolves.", "Relaxing moves the nearest atoms: 10 W by 0.02 Å inwards on average; 4 Mo by under 0.01 Å on average. By the cell's stress and the host's bulk modulus, each atom of Cu would shrink the crystal by 2.9 Å³, or 19% of a mean atom's volume. The Cu has next to no moment.", "Its binding energy with a vacancy of W at 2.74 Å is 0.10 eV, so they attract. There the Cu, which is on Mo, moves 0.11 Å towards the empty site. With other neighbours it is 0.04 eV for Mo at 2.74 Å and −0.20 eV for W at 3.16 Å. Each is counted from the solute and the vacancy in cells of their own, with every cell corrected for its strain. A lone vacancy takes 3.27 eV on Mo and 3.37 eV on W, in the growth for which the heat of solution is given.", "The remaining notes are on the crystal's structure and ground state.", "The crystal lies 7 meV per atom above another structure of this formula, one from OQMD in space group Pm-3m."]}, "run_times": {"this_property": ["Choice of a supercell: 4 s on 16 vCPUs (AMD EPYC).", "r²SCAN single point, 3 runs (4 atoms, 3,456 k-points): 6 to 9 s each on 4 vCPUs (AMD EPYC), summing to 24 s.", "r²SCAN single point, 17 runs: from 46 s (64 atoms, 3×3×3 k-mesh, spin-polarised) to 5.1 min (63 atoms, 6×6×6 k-mesh) on 16 vCPUs (AMD EPYC), summing to 34 min.", "r²SCAN relaxation in a fixed cell, 14 runs (3×3×3 k-mesh): from 29 s (64 atoms, 3 steps) to 93 s (63 atoms, 6 steps) on 16 vCPUs (AMD EPYC), summing to 12 min.", "Together these used 12 vCPU-hours.", "Its runs, timed or not, include those on the perfect crystal, but not any shared ones behind its elements' energies and its competing phases."]}}